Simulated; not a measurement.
{"formula": "Hf2Pt2AlSb", "space_group": "I-42d", "property": "electronic permittivity and Born charges", "method": {"name": "HSE06 perturbation theory, with the ions held, on the structure from r²SCAN", "program": "dft", "known_error": "In our tests of HSE06 on 19 crystals without moments, the electronic permittivity was typically 2% from the measured one, and at worst 35% too low."}, "notes": ["The indices and the reflectance, at normal incidence, hold well below the gap and above the vibrations, and the polarisability is by Clausius and Mossotti's relation. A single permittivity is a mean over directions, and the single index and the reflectance follow from the mean electronic permittivity. The principal indices are listed lowest first, and the birefringence is their spread.", "Tensors have x along a and y in the plane of a and b, and a Born tensor is that of the atom at its site's listed position, with a row for each direction of the field.", "The structure's stability wasn't tested in HSE06.", "The values leave out spin–orbit coupling.", "The remaining notes are on the crystal's structure and ground state.", "In an intermetallic compound, boride, carbide or silicide of a transition metal, the gap in r²SCAN can be too wide as well as too narrow.", "With spin–orbit coupling a gap in r²SCAN is usually too narrow, so it needn't be nearer the real one than the gap without."], "caution": "Some of these results are doubtful; see the notes after them.", "structure": {"cell": {"a": 6.266, "c": 12.53}, "sites": [["Hf", "8c", 0, 0, 0.2455], ["Pt", "8d", 0.2393, 0.25, 0.125], ["Al", "4a", 0, 0, 0], ["Sb", "4b", 0, 0, 0.5]], "relaxed_in": "r²SCAN", "starting_structure": "a calculated one from the Open Quantum Materials Database"}, "values": {"electronic_permittivity": 14.3, "refractive_index": 3.78, "principal_refractive_indices": [3.77, 3.77, 3.791], "birefringence": 0.021, "reflectance_below_the_gap": 0.338, "electronic_polarisability_Å3_per_formula_unit": 23.9, "electronic_permittivity_tensor": [[14.2, 0, 0], [0, 14.2, 0], [0, 0, 14.4]], "born_charges_e": [{"site": "Hf", "mean": 2.67, "tensor": [[2.96, 0.34, 0], [0.33, 2.4, 0], [0, 0, 2.66]]}, {"site": "Pt", "mean": -3.95, "tensor": [[-3.97, 0, 0], [0, -3.95, -0.34], [0, -0.66, -3.94]]}, {"site": "Al", "mean": 1.61, "tensor": [[1.67, 0.18, 0], [-0.18, 1.67, 0], [0, 0, 1.49]]}, {"site": "Sb", "mean": 0.95, "tensor": [[0.89, -0.18, 0], [0.18, 0.89, 0], [0, 0, 1.06]]}]}, "ground_state": {"method": "r²SCAN", "program": "dft", "energy_above_hull_meV_per_atom": 0, "magnetic_order": "none"}, "notes_on_the_results": {"notes": ["Those differ slightly, which adds to the error of any difference between the runs, and can by itself fail a check.", "The field's first k-mesh was too coarse, so HSE06's response is from a finer one.", "Where the gap without exact exchange is narrow or closed, as it is here, HSE06's electronic permittivity can be far off."]}, "run_times": {"this_property": ["HSE06 single point (12 atoms, 32 k-points): 25 s on 16 vCPUs (AMD EPYC).", "HSE06 DFPT permittivity and Born charges with their ground state (12 atoms, 32 k-points): 21 min on 16 vCPUs (AMD EPYC).", "r²SCAN DFPT permittivity and Born charges with their ground state (12 atoms, 32 k-points): 6.5 min on 4 vCPUs (AMD EPYC).", "r²SCAN DFPT permittivity and Born charges with their ground state (12 atoms, 5×5×5 k-mesh, further k-points of its own for the field's response): 40 s on 16 vCPUs (AMD EPYC).", "HSE06 DFPT permittivity and Born charges with their ground state (12 atoms, 147 k-points, further k-points of its own for the field's response): 3.7 min on 32 vCPUs (AMD EPYC).", "Together these used 8.4 vCPU-hours."]}}